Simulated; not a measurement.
{"formula": "LaZn3Sb3", "space_group": "P6_3/mmc", "property": "refractive index and optical absorption", "method": {"name": "r²SCAN+rVV10 by independent particles, moved to HSE06's gap, without excitons, local fields, phonons or spin–orbit coupling", "program": "dft", "known_error": "In our test on PbTe, whose gap spin–orbit coupling nearly closes, this method falsely made it a solar cell of 28% efficiency."}, "notes": ["The remaining notes are on the crystal's structure and ground state.", "With spin–orbit coupling a gap in r²SCAN+rVV10 is usually too narrow, so it needn't be nearer the real one than the gap without."], "caution": "Some of these results are doubtful; see the notes after them.", "values": {"refractive_index_at_long_wavelengths": 4.07, "electronic_permittivity": 16.5, "refractive_index_at_589_nm": 4.85, "refractive_index_at_589_nm_by_polarisation": {"across c": 5.08, "along c": 4.42}, "birefringence_at_long_wavelengths": 0.048, "birefringence_at_589_nm": 0.651, "abbe_number": null, "onset_of_direct_absorption_at_1_per_μm_eV": 0.71, "onset_above_band_gap_eV": 0.45, "onset_of_direct_absorption_at_10_per_μm_eV": 1.64, "direct_absorption_at_589_nm_per_μm": 33, "efficiency_of_an_ideal_solar_cell_0.5_μm_thick_by_direct_absorption_percent": 2.5}, "structure": {"cell": {"a": 4.463, "c": 21.882}, "sites": [["La", "2a", 0, 0, 0], ["Zn", "2c", "1/3", "2/3", 0.25], ["Zn", "4f", "1/3", "2/3", 0.6275], ["Sb", "2d", "1/3", "2/3", 0.75], ["Sb", "4f", "1/3", "2/3", 0.0896]], "relaxed_in": "r²SCAN+rVV10", "starting_structure": "a guess, made by putting other elements into another crystal's structure, and relaxing or resizing it with learned potentials"}, "ground_state": {"method": "r²SCAN+rVV10", "program": "dft", "energy_above_hull_meV_per_atom": 39, "magnetic_order": "none"}, "notes_on_the_results": {"notes": ["Spin–orbit coupling takes much of HSE06's gap, so this spectrum, which lacks it, may be far from the real one.", "Every transition is moved up by 0.34 eV, which makes the least direct gap 0.57 eV, as in HSE06. The band gap in HSE06 is 0.25 eV, and without phonons nothing is absorbed between the two.", "The transition across r²SCAN+rVV10's least direct gap, at Γ, is allowed: its Kane energy 2|p|²/m is 1.54 eV, as a mean over polarisations (2.3 across c and 0.00 along c). That is summed over the 2 transitions within about 0.03 eV of the lowest.", "Some polarisation reaches 1 per μm at 0.63 eV, and at 1.22 eV all of them do, a spread of 0.60 eV. By axis, it is first reached at 0.63 eV across c and 1.22 eV along c.", "Up to 8 eV, the mean ε₂, smoothed by 0.1 eV, has a peak of 26 at 2.7 eV.", "Light of 589 nm lies above the direct gap, so the index there is the real part of a complex one, which we haven't tested and which can change fast with the wavelength. The mean index doesn't rise from 656 nm to 486, where it is 4.89 and 4.84, so it has no Abbe number.", "Sunlight (AM1.5G) offers 69.0 mA/cm² above the band gap of 0.25 eV, of which a film 500 nm thick on a mirror, with no reflection at its front, absorbs 58.6 by direct transitions. With only the radiative loss of a perfect absorber with that gap, a film's efficiency would be 2.5%. That is as uncertain as the absorption near the edge.", "The shift exceeds the gap that it corrects, so the strength of the absorption near the edge is uncertain. If p, d or f levels of Sb form a band edge, spin–orbit coupling mixes them, which can shrink the spread between polarisations. r²SCAN+rVV10 misplaces the f levels of La, so the transitions from or to them are unreliable.", "Spin–orbit coupling, which is left out, leaves little or no band gap, and may move the onsets too. A solar cell's efficiency could be far from this one.", "The onsets share the error of HSE06's gap. In our tests on 27 semiconductors to which it gave under 1 eV, HSE06 missed the measured gap by 0.2 eV on average.", "The remaining notes are on the crystal's structure and ground state.", "Another structure of this formula, one built by analogy with a form of LaZn₃As₃, in space group Pnma, lies 21 meV per atom below the crystal.", "In r²SCAN+rVV10, a gap as narrow as this crystal's is often half the real one, or less.", "Spin–orbit coupling takes the ground state's density of states at the Fermi level from 0.00 to 0.04 per eV per atom."]}, "run_times": {"this_property": ["HSE06 single point (14 atoms, 72 k-points): 54 s on 16 vCPUs (Intel Xeon).", "HSE06 single point with band energies (14 atoms, 72 k-points, bands at 3 k-points): 1.9 min on 16 vCPUs (Intel Xeon).", "r²SCAN+rVV10 single point with independent-particle optics (14 atoms, 128 k-points, 184 bands, k·p interpolation between the k-points): 2.3 min on 4 vCPUs (Intel Xeon).", "r²SCAN+rVV10 single point with independent-particle optics (14 atoms, 128 k-points, 1 k-point for the optics, 43 empty bands): 1.8 min on 4 vCPUs (Intel Xeon).", "Together these used 62 vCPU-minutes."]}}